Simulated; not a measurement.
{"reaction": "Bi(iPr)3 → BiH(iPr)2 + propene", "what": "β-Hydride elimination from iPr in triisopropylbismuth, in the gas", "ligands": {"iPr": "isopropyl"}, "about": "Each species is calculated as one uncharged molecule in vacuum, in its lowest form found, whatever its form in a real solid, liquid or vapour. Molecules are chosen to fill series, and some have never been made.", "series": ["β-Hydride elimination from iPr in M(iPr)3, in the gas", "β-Hydride elimination from X in BiX3, in the gas"], "method": {"program": "The DFT code, in Gaussian basis sets, with all electrons and scalar relativity (X2C).", "structures": "Shapes, conformers and spins were searched with the learned potential OrbMol-v2. The lowest few of each spin were then relaxed in PBE0-D3(BJ), which also gave the harmonic vibrations. That used x2c-TZVPPall on C and H, and the energies' basis on other atoms.", "energies": "Single points on those structures, each with a search for lower electronic states, in x2c-TZVPPall (quadruple zeta from K on) with added diffuse functions, and with no counterpoise correction. Open shells are unrestricted, and so is a singlet where that lowers it. Each species has the spin that is lowest in ωB97M-V, which is the main method. ωB97M(2) is a double hybrid.", "CCSD(T)": "On restricted Hartree–Fock orbitals, in x2c-TZVPPall, plus MP2's change on going to x2c-QZVPPall with added diffuse functions. Hf to Hg instead have cc-pwCVTZ-PP and cc-pwCVQZ-PP, with core potentials. The valence is correlated, with any shells just under it, and the rest is frozen. It isn't extrapolated to a complete basis.", "thermal_terms": "An ideal gas at 1 bar, of rigid rotors with PBE0-D3(BJ)'s unscaled harmonic vibrations. The entropy of modes under about 100 cm⁻¹ is damped by Grimme's formula. Only one conformer counts, so entropies and free energies of floppy molecules are rough. All the methods share these terms, and the spin–orbit shift.", "charges_and_bond_orders": "Intrinsic charges and spin populations come from the DFT code's own form of intrinsic atomic orbitals, and bond orders are Wiberg–Mayer indices in similar orbitals.", "spin_orbit_coupling": "Its shift is that of self-consistent two-component PBE0, in a triple-zeta basis with spin–orbit core potentials on heavy atoms. A light degenerate radical has its first-order lowering instead, and a free F, Cl or Br atom has its hydride's shift plus that lowering (an atom's from the DFT code's built-in PBE atom)."}, "check_against_measurements": "This kind of step is unchecked, as the check had no such case. On 16 measured enthalpies of reductive elimination (of H2, CH4, SiH4 or a halogen, mostly from groups 13 and 14), ωB97M-V is off by a mean of 11 kJ/mol (3.7%), and passes the marks that were set beforehand.", "check_of_the_search": "Of 139 random reactions that were searched again, with 2.5 times the effort and other random starts, 0 of 263 species and 2 of 32 saddles came out over 4 kJ/mol lower. The largest fall in a barrier was 41 kJ/mol (13%). The reaction enthalpies moved by a mean of 0.1 kJ/mol (0.04%). That leaves out 1 whose repeat hadn't ended.", "products_less_reactants": {"enthalpy_at_298_K_kJ_per_mol": {"ωB97M-V": 89.5, "PBE0-D3(BJ)": 100.4, "r²SCAN-D4": 92.0, "ωB97M(2)": 94.8, "CCSD(T)": 93.4}, "agreement": "The 5 values agree on its sign. They span 11 kJ/mol, or 12% of ωB97M-V's.", "its_parts_kJ_per_mol": {"ωB97M-V electronic energy": 106.2, "spin–orbit shift": 0.7, "PBE0-D3(BJ) zero-point energy": -18.4, "heating to 298 K": 0.9}, "PBE0-D3(BJ)_entropy_at_298_K_J_per_mol_K": 182, "ωB97M-V_Gibbs_energy_at_1_bar_kJ_per_mol": {"298 K": 35, "500 K": -3, "700 K": -41}, "D3(BJ)_dispersion's_part_of_PBE0's_value_kJ_per_mol": 20.4}, "barrier": {"path": "One step, in the reactant's spin, in which a hydrogen moves from the ligand's β carbon to the centre, through a four-membered ring. No other mechanism was searched, and one may be faster.", "search": "This one came from the shape of the saddle of a close homologue, and was refined in ωB97M-V. It was followed downhill to both sides in ωB97M-V too.", "check_against_measurements": "This reaction counts as unchecked, as the check had too few cases like it. A check on 9 measured activation energies (of β-hydride elimination from alkyls of B, Al and Ga, and of the decay of SiH4, Si2H6 and GeH4) missed its marks, as only 5 gave a saddle in PBE0. With ωB97M-V added for such saddles, 9 of the same cases give one, and ωB97M-V is off by a mean of 10 kJ/mol (6.3%), and most on Si2H6, whose saddle lies under its products. Its changes between like molecules are 83% off, and too few are clear for a verdict.", "notes": ["PBE0-D3(BJ) gave no saddle here that could be followed down to both sides, so for this barrier the structures and vibrations of the saddle and the reactants are ωB97M-V's."], "from_the_separate_reactants_to_the_saddle_without_tunnelling": {"enthalpy_at_298_K_kJ_per_mol": {"ωB97M-V": 232.9, "PBE0-D3(BJ)": 210.0, "r²SCAN-D4": 195.0, "ωB97M(2)": 231.0, "CCSD(T)": 215.9}, "agreement": "The 5 values agree on its sign. They span 38 kJ/mol, or 16% of ωB97M-V's.", "its_parts_kJ_per_mol": {"ωB97M-V electronic energy": 255.6, "spin–orbit shift": -4.4, "ωB97M-V zero-point energy": -18.8, "heating to 298 K": 0.5}, "ωB97M-V_entropy_at_298_K_J_per_mol_K": 6, "ωB97M-V_Gibbs_energy_at_1_bar_kJ_per_mol": {"298 K": 231, "500 K": 230, "700 K": 230}, "D3(BJ)_dispersion's_part_of_PBE0's_value_kJ_per_mol": 3.9}, "saddle_in_ωB97M-V_with_PBE0's_charges_and_orders": {"imaginary_wavenumber_cm⁻¹": 1047, "breaking": [{"bond": "C–H", "length_Å": 1.364, "order": 0.5}, {"bond": "Bi–C", "length_Å": 2.932, "order": 0.52}], "forming": [{"bond": "Bi–H", "length_Å": 2.043, "order": 0.48}], "moving_hydrogen's_intrinsic_charge_e": 0.06, "centre's_intrinsic_charge_e": 0.49, "atoms_Å": "Bi 0.000 0.000 0.000; C 2.146 -2.901 -0.412; C 2.484 -1.450 -0.569; C 2.268 -0.772 -1.770; H 2.951 -3.531 -0.806; H 1.993 -3.177 0.629; H 1.241 -3.154 -0.967; H 3.085 -0.981 0.199; H 2.884 0.095 -1.986; H 2.038 -1.378 -2.643; H 1.063 -0.133 -1.740; C 1.001 3.019 0.183; C 1.523 1.620 0.479; C 2.023 1.499 1.914; H 1.786 3.764 0.346; H 0.656 3.120 -0.846; H 0.169 3.281 0.839; H 2.348 1.397 -0.199; H 1.219 1.650 2.636; H 2.461 0.520 2.113; H 2.787 2.255 2.122; C -1.797 1.423 2.247; C -1.815 1.204 0.739; C -3.071 0.454 0.309; H -1.720 0.477 2.790; H -0.964 2.051 2.565; H -2.718 1.909 2.587; H -1.783 2.170 0.230; H -3.117 -0.539 0.766; H -3.978 0.987 0.615; H -3.120 0.317 -0.773"}}, "rates": {"method": "Transition-state theory for this one path, with no tunnelling or recrossing. It's capped where the step or its reverse would outrun the collisions of hard spheres 5 Å across. It's the forward rate alone, in the high-pressure limit, so a small molecule at a reactor's pressure can be far slower, and a surface far faster. The rates aren't checked against measurements, and an error of 10 kJ/mol changes one 8-fold at 300 °C. The methods share their entropies, whose error can be tenfold too, and isn't in the spread.", "200 °C": {"log10_of_the_rate_per_s": {"ωB97M-V": -12.4, "PBE0-D3(BJ)": -9.9, "r²SCAN-D4": -8.3, "ωB97M(2)": -12.2, "CCSD(T)": -10.6}, "spread_across_methods_in_powers_of_ten": 4.2, "in_ωB97M-V": {"set_by": "the saddle", "ΔH_kJ_per_mol": 233, "log10_of_the_prefactor_of_exp(−ΔH/RT)_per_s": 13.3}}, "300 °C": {"log10_of_the_rate_per_s": {"ωB97M-V": -7.9, "PBE0-D3(BJ)": -5.8, "r²SCAN-D4": -4.4, "ωB97M(2)": -7.7, "CCSD(T)": -6.3}, "spread_across_methods_in_powers_of_ten": 3.5, "in_ωB97M-V": {"set_by": "the saddle", "ΔH_kJ_per_mol": 233, "log10_of_the_prefactor_of_exp(−ΔH/RT)_per_s": 13.4}}, "400 °C": {"log10_of_the_rate_per_s": {"ωB97M-V": -4.7, "PBE0-D3(BJ)": -2.9, "r²SCAN-D4": -1.7, "ωB97M(2)": -4.5, "CCSD(T)": -3.4}, "spread_across_methods_in_powers_of_ten": 2.9, "in_ωB97M-V": {"set_by": "the saddle", "ΔH_kJ_per_mol": 233, "log10_of_the_prefactor_of_exp(−ΔH/RT)_per_s": 13.4}}}, "species": [{"species": "Bi(iPr)3", "name": "triisopropylbismuth", "formula": "C9H21Bi", "spin": "singlet", "starts_relaxed": {"by the learned potential": 36, "by DFT, until clearly higher": 2}, "in_PBE0-D3(BJ)": {"bonds_to_the_centre": [{"ligand": "iPr", "count": 3, "distances_Å": {"Bi–C": 2.286}, "bond_order": 0.89, "relaxed_force_constant_N_per_m": 161, "ligand's_intrinsic_charge_e": -0.2}], "angles_degrees": {"C–Bi–C": [94, 96]}, "centre's_charge_e": {"intrinsic": 0.6, "Bader": 0.85}, "dipole_moment_D": 0.46, "highest_filled_level_eV": -6.1, "orbital_gap_eV": 5.89, "zero_point_energy_kJ_per_mol": 732.8, "entropy_at_298_K_J_per_mol_K": 526, "strongest_harmonic_infrared_bands_[cm⁻¹,km/mol]": [[1173, 60], [3014, 391], [3079, 48], [3084, 98], [3113, 118]], "atoms_Å": "Bi 0.000 0.000 0.000; C -1.189 -0.405 2.868; C -1.502 -0.902 1.469; C -1.507 -2.416 1.408; H -1.922 -0.783 3.591; H -0.205 -0.749 3.198; H -1.192 0.685 2.938; H -2.473 -0.514 1.146; H -0.519 -2.830 1.632; H -2.200 -2.831 2.149; H -1.810 -2.795 0.431; C -1.974 -1.270 -2.181; C -0.531 -1.385 -1.740; C 0.440 -1.184 -2.889; H -2.675 -1.418 -1.356; H -2.207 -2.018 -2.949; H -2.183 -0.290 -2.618; H -0.362 -2.374 -1.303; H 0.250 -1.908 -3.691; H 1.480 -1.306 -2.576; H 0.346 -0.189 -3.330; C -1.591 2.651 0.557; C -1.382 1.707 -0.611; C -0.836 2.426 -1.829; H -2.244 3.484 0.271; H -0.647 3.088 0.898; H -2.055 2.154 1.411; H -2.328 1.220 -0.860; H 0.151 2.855 -1.633; H -1.493 3.255 -2.121; H -0.741 1.766 -2.693"}}, {"species": "BiH(iPr)2", "name": "hydridodiisopropylbismuth", "formula": "C6H15Bi", "spin": "singlet", "starts_relaxed": {"by the learned potential": 32, "by DFT, until clearly higher": 3}, "in_PBE0-D3(BJ)": {"bonds_to_the_centre": [{"ligand": "H", "count": 1, "distances_Å": {"Bi–H": 1.796}, "bond_order": 0.96, "relaxed_force_constant_N_per_m": 188, "ligand's_intrinsic_charge_e": -0.13}, {"ligand": "iPr", "count": 2, "distances_Å": {"Bi–C": 2.281}, "bond_order": 0.91, "relaxed_force_constant_N_per_m": 161, "ligand's_intrinsic_charge_e": -0.18}], "angles_degrees": {"C–Bi–C": [96], "C–Bi–H": [92, 93]}, "centre's_charge_e": {"intrinsic": 0.49, "Bader": 0.84}, "dipole_moment_D": 0.85, "highest_filled_level_eV": -6.38, "orbital_gap_eV": 6.05, "zero_point_energy_kJ_per_mol": 505.1, "entropy_at_298_K_J_per_mol_K": 443, "strongest_harmonic_infrared_bands_[cm⁻¹,km/mol]": [[1174, 46], [1785, 233], [3015, 237], [3084, 44], [3111, 76]], "atoms_Å": "Bi 0.000 0.000 0.000; H -0.653 0.329 1.641; C -0.597 -2.984 0.689; C -1.228 -1.913 -0.182; C -2.694 -1.711 0.136; H 0.453 -3.154 0.443; H -1.122 -3.940 0.572; H -0.651 -2.715 1.747; H -1.112 -2.187 -1.235; H -3.247 -2.652 0.027; H -3.167 -0.979 -0.520; H -2.830 -1.370 1.166; C -1.086 2.808 -0.868; C -1.521 1.363 -1.009; C -1.684 0.948 -2.458; H -1.811 3.480 -1.343; H -0.121 2.986 -1.350; H -0.995 3.110 0.177; H -2.454 1.203 -0.466; H -0.741 1.028 -3.007; H -2.407 1.594 -2.970; H -2.039 -0.081 -2.557"}}, {"species": "propene", "name": "propene", "formula": "C3H6", "smiles": "C=CC", "spin": "singlet"}], "run_times": ["search over shapes, conformers and spins, with the learned potential OrbMol-v2, 3 runs (9 to 31 atoms): 18 to 295 s each on 4 vCPUs (AMD EPYC).", "PBE0-D3(BJ) relaxations and vibrations, in the DFT code (31 atoms): 428 s on 16 vCPUs (AMD EPYC).", "single points in four functionals, with PBE0's charges and bond orders, in the DFT code, 3 runs (31 atoms): 148 to 422 s each on 16 vCPUs (AMD EPYC).", "PBE0-D3(BJ) relaxations and vibrations, in the DFT code (22 atoms): 542 s on 8 vCPUs (AMD EPYC).", "single points in four functionals, with PBE0's charges and bond orders, in the DFT code (22 atoms): 145 s on 8 vCPUs (AMD EPYC).", "PBE0-D3(BJ) relaxations and vibrations, in the DFT code (9 atoms): 12 s on 4 vCPUs (AMD EPYC).", "single points in four functionals, with PBE0's charges and bond orders, in the DFT code (9 atoms): 27 s on 4 vCPUs (AMD EPYC).", "PBE0 single points without and with spin–orbit coupling, in the DFT code, 4 runs (22 to 31 atoms): 14 to 89 s each on 8 vCPUs (AMD EPYC, Intel Xeon).", "CCSD(T) in a triple-zeta basis, and MP2 in a quadruple-zeta one, in the DFT code (31 atoms): 51 s on one H200.", "CCSD(T) in a triple-zeta basis, and MP2 in a quadruple-zeta one, in the DFT code (22 atoms): 298 s on 32 vCPUs (AMD EPYC).", "PBE0 single points without and with spin–orbit coupling, in the DFT code (9 atoms): 4 s on 4 vCPUs (AMD EPYC).", "CCSD(T) in a triple-zeta basis, and MP2 in a quadruple-zeta one, in the DFT code (9 atoms): 7 s on 8 vCPUs (AMD EPYC).", "search for the saddle point, with the learned potential OrbMol-v2, 2 runs (31 atoms): 1,729 to 3,424 s each on 4 vCPUs (AMD EPYC).", "PBE0-D3(BJ) saddle search and vibrations, in the DFT code (31 atoms): 2,213 s on 16 vCPUs (Intel Xeon).", "ωB97M-V saddle search, relaxations and vibrations, in the DFT code (31 atoms): 785 s on 32 vCPUs (AMD EPYC).", "CCSD(T) in a triple-zeta basis, and MP2 in a quadruple-zeta one, in the DFT code, 2 runs (31 atoms): 66 to 71 s each on one H100."]}